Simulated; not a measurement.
{"formula": "CoRuIr", "space_group": "Cmcm", "property": "orbital make-up of the electronic states", "method": {"name": "r²SCAN, with Löwdin's projections of the states", "program": "our DFT code", "known_error": "In our tests on 61 crystals, our DFT code and VASP agreed within 0.05 eV on a centre and 1 point on a share nine times in ten, but another choice of orbitals often changes a share by 10 to 60% of itself, and typically moves a centre by 0.1 eV, or by 0.3 for an early metal's d and 0.7 for a metal's p."}, "notes": ["Our DFT code projects the states on free atoms' orbitals, made orthogonal by Löwdin's method, and our own script averages over energy, so counts and shares are approximate.", "A shell's centre is the mean energy of the middle 80% of its filled states, over all its element's atoms, and its marks are the means around their 10% and 90% points. Its count includes its share of the bonds, so a formally empty shell has one too.", "Energies are from the Fermi level, and states are counted down to −12 eV. A shell may have gaps between its marks, so its centre is a mean and needn't be a level. Weight in a distant band can pull a mark far out, and the centre too.", "Densities of states are of both spins, and are converged to about 5%, except beside narrow peaks and in dips. Those at the Fermi level are averaged over about 0.1 eV, so beside a steep edge they take in its tail.", "The rest of the states lies in shells that aren't named, such as most elements' outer s, or in no orbital, as between the atoms. Most metals' empty p shells aren't projected on, so their neighbours' counts and shares take in part of that weight.", "These states are calculated without spin–orbit coupling, which would split Ir 5d.", "The remaining notes are on the crystal's structure and ground state.", "r²SCAN puts the magnetic metals Cr, Fe and Co too low in energy beside many of their compounds, so one that has been made can seem unstable, most of all where that element is among its competing phases.", "r²SCAN can give a metal moments that are too large, or that the real one lacks, and can choose the wrong order."], "structure": {"cell": {"a": 2.677, "b": 13.66, "c": 4.261}, "sites": [["Co", "4c", 0, 0.2232, 0.25], ["Ru", "4c", 0, 0.5587, 0.25], ["Ir", "4c", 0, 0.8846, 0.25]], "relaxed_in": "r²SCAN", "starting_structure": "a calculated one from the Alexandria database"}, "values": {"filled_shells": {"Co 3d": {"electrons_per_atom": 7.7, "centre_eV": -2.7, "lower_mark_eV": -5.0, "upper_mark_eV": -0.7}, "Ru 4d": {"electrons_per_atom": 7.2, "centre_eV": -3.43, "lower_mark_eV": -6.3, "upper_mark_eV": -0.8}, "Ir 5d": {"electrons_per_atom": 7.8, "centre_eV": -4.01, "lower_mark_eV": -6.4, "upper_mark_eV": -1.1}}, "states_at_the_fermi_level_per_eV_per_atom": 1.05, "mean_states_per_eV_per_atom_in_ranges_from_the_fermi_level": {"−1.5 to 0 eV": 1.02, "−0.3 to 0 eV": 0.96, "0 to 0.3 eV": 1.24, "0 to 1.5 eV": 1.23}, "shares_at_the_fermi_level_percent": {"Ru 4d": 38, "Co 3d": 29, "Ir 5d": 27, "the rest": 7}, "states_at_the_fermi_level_per_eV_per_atom_of_its_element": {"Co 3d": 0.91, "Ru 4d": 1.2, "Ir 5d": 0.84}}, "ground_state": {"method": "r²SCAN", "program": "our DFT code", "energy_above_hull_meV_per_atom": 86, "magnetic_order": "antiferromagnetic"}, "notes_on_the_results": {"notes": ["Within 1.5 eV of the Fermi level the density of states, per eV and atom and averaged over about 0.1 eV, is highest (1.57) at +1.00 eV. Within 1.5 eV of the Fermi level it is lowest (0.76) at the upper end of that range."]}, "run_times": {"this_property": ["Our DFT code, r²SCAN single point with density of states (12 atoms, 312 k-points, 1,920-point k-mesh for the density of states, spin-polarised): 57 s on 16 vCPUs (Intel Xeon)."]}}